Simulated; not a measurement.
{"material": "amorphous Al₅₇Si₂₃Y₂₀ oxide", "family": "amorphous high-κ oxides", "design": {"base": "Al", "second": "Y", "second_percent": 20, "third": "Si", "third_percent": 23, "fourth": null, "fourth_percent": 0, "nitrogen": 0}, "nominal_atomic_percent": {"Al": 21.8, "O": 61.76, "Si": 8.8, "Y": 7.65}, "method": "One cell of this glass, which learned potentials quenched from the melt and DFT then relaxed. One cell's values scatter about the glass's. Springs kept the hot anions from pairing. So fast a quench leaves more disorder than a real glass has, and the composition may really crystallise or unmix. VASP then calculated the cells in r²SCAN+rVV10 at one k-point, without spin. A cell counts as relaxed if no force is over 0.15 eV/Å. A learned potential proposes how the ions follow a strain or a field, and directions in which it slides are pinned. That can leave one cell's modulus a fifth too high. The moduli are Voigt's averages, an upper bound. Neighbours are counted within 1.32 times the cation's usual distance to its three nearest anions, and their means are over the cations. The mean bond length averages each kind of bond's median. The formation energy is from the elements' crystals and molecules, whose runs had their own cutoff and k-meshes, with no correction. The electrons' responses are plain r²SCAN's. The spectrum is of independent electrons on a finer mesh, with the empty bands raised by HSE06's shift. Tauc's line is fitted where α is 30,000 to 200,000 per cm, and no gap is given where it ends well below the cells' lowest transitions. The index is at 633 nm, from ε∞ in a finite field, with that spectrum's dispersion.", "check_against_measurements": {"summary": "Against measurements on dense films and bulk glasses of oxides and oxynitrides, this method's mean error, and its root-mean-square error in a change, were: density 1% low and 5% (45 cases); Young's modulus 18% low and 21% (29 cases); index 1% high and 3% (34 cases); dielectric constant κ 3% low and 37% (76 cases); Tauc gap 13% low and 23% (31 cases, and 1 with no value). Over amorphous materials of all sorts, they were 1% high and 2% for 50 bond lengths, and 1% high and 13% for 53 coordination numbers. No formation energy or thermal conductivity was compared.", "properties": {"density": {"bar": "met", "least_change_taken_as_resolved": "12%"}, "Young's modulus": {"bar": "missed, with an error in a change of 21% (23% among films), against a bar of 11% and 64% for predicting no change", "least_change_taken_as_resolved": "26%"}, "refractive index": {"bar": "missed, with an error in a change of 4.1% among films, against a bar of 3.5% and 19% for predicting no change", "least_change_taken_as_resolved": "7%"}, "dielectric constant κ": {"bar": "missed, with an error in a change of 37% (45% among films), against a bar of 15% and 90% for predicting no change", "least_change_taken_as_resolved": "57%"}, "Tauc gap": {"bar": "missed, with an error in a change of 23%, against a bar of 9% and 39% for predicting no change", "least_change_taken_as_resolved": "26%"}, "mean bond length": {"bar": "missed, with an error in a change of 2.7% among films, against a bar of 2% and 22% for predicting no change", "least_change_taken_as_resolved": "4%"}, "mean coordination number": {"bar": "missed, with an error in a change of 13% (15% among films), against a bar of 10% and 69% for predicting no change", "least_change_taken_as_resolved": "17%"}}}, "atoms_in_the_cell": {"Al": 22, "O": 63, "Si": 9, "Y": 8}, "density_g_per_cm3": 3.403, "youngs_modulus_gpa": 91.17, "mean_coordination": 4.615, "mean_bond_length_angstrom": 1.91, "formation_energy_ev_per_atom": -3.288, "static_dielectric_constant": 8.672, "refractive_index": 1.694, "tauc_gap_ev": 6.08, "bulk_modulus_gpa": 67.014, "shear_modulus_gpa": 35.802, "electronic_dielectric_constant": 2.824, "hse06_gap_between_levels_at_gamma_ev": 5.607, "failures": [], "structure_from_the_learned_potential": {"cubic_cell_side_angstrom": 10.775, "positions_angstrom": {"Al": [[7.114, 1.052, 10.556], [2.834, 2.933, 3.187], [3.503, 5.533, 4.803], [2.252, 9.058, 10.162], [4.456, 6.832, 1.957], [1.843, 10.714, 7.57], [7.307, 4.323, 4.204], [4.606, 3.814, 9.642], [5.675, 7.021, 4.754], [8.142, 7.797, 6.376], [5.039, 2.733, 5.17], [8.382, 2.404, 2.541], [4.199, 9.065, 6.533], [0.54, 9.078, 2.299], [10.121, 5.786, 0.924], [4.712, 9.923, 1.126], [6.243, 5.116, 6.901], [4.399, 0.271, 9.144], [9.719, 9.99, 6.854], [9.323, 7.013, 3.813], [8.893, 3.53, 10.454], [5.171, 1.411, 2.464]], "O": [[8.283, 8.18, 4.705], [8.574, 3.144, 4.208], [1.003, 1.775, 0.68], [4.057, 2.112, 9.07], [5.099, 8.265, 7.975], [2.762, 4.064, 7.751], [7.848, 0.688, 2.809], [0.43, 5.745, 7.369], [9.757, 8.214, 7.008], [8.985, 0.1, 5.505], [5.377, 4.765, 8.361], [9.442, 0.029, 8.385], [7.374, 9.24, 7.149], [6.363, 3.825, 5.662], [10.159, 2.045, 2.703], [9.475, 7.104, 10.713], [0.673, 10.243, 6.359], [6.984, 6.02, 4.207], [7.611, 8.999, 2.327], [5.173, 8.284, 1.317], [2.631, 7.391, 9.762], [9.488, 2.368, 7.097], [7.765, 4.888, 0.294], [8.31, 10.556, 0.216], [0.874, 5.672, 0.01], [1.429, 3.712, 2.572], [1.725, 9.74, 3.377], [8.067, 2.305, 0.746], [7.568, 6.285, 7.064], [10.02, 10.187, 1.966], [2.847, 6.54, 1.496], [9.414, 4.545, 9.093], [1.298, 10.029, 9.073], [4.271, 6.711, 3.704], [7.279, 7.966, 9.502], [9.065, 6.231, 2.287], [5.677, 1.445, 4.167], [7.494, 1.862, 8.996], [4.82, 5.974, 6.037], [2.377, 1.436, 4.034], [6.835, 3.623, 2.559], [0.56, 3.716, 5.778], [6.056, 10.422, 9.232], [9.951, 2.16, 9.609], [5.712, 5.738, 1.426], [1.797, 1.706, 7.679], [0.04, 7.906, 3.469], [3.289, 9.969, 5.223], [5.676, 3.352, 0.115], [3.401, 5.028, 10.111], [4.117, 10.621, 2.682], [5.553, 8.67, 5.293], [1.843, 5.982, 5.111], [3.782, 3.854, 4.43], [2.866, 7.898, 6.711], [4.054, 2.604, 2.06], [3.609, 10.424, 7.706], [5.788, 0.589, 0.957], [10.107, 3.951, 1.0], [4.225, 2.094, 6.514], [3.659, 10.121, 10.493], [1.171, 9.106, 0.708], [9.936, 5.932, 5.059]], "Si": [[2.922, 10.71, 3.844], [0.392, 2.848, 1.69], [6.487, 8.952, 8.516], [6.467, 4.331, 1.099], [3.212, 2.526, 7.637], [2.393, 6.099, 0.041], [8.422, 10.278, 1.82], [8.967, 1.589, 8.397], [0.463, 5.33, 5.768]], "Y": [[7.456, 7.274, 0.847], [10.217, 1.961, 5.005], [0.384, 3.61, 8.116], [3.598, 6.305, 8.034], [7.186, 10.135, 4.577], [9.392, 6.608, 8.659], [1.363, 8.412, 5.242], [10.649, 0.155, 10.575]]}}, "structure_relaxed_by_dft": {"cubic_cell_side_angstrom": 10.777, "positions_angstrom": {"Al": [[7.108, 1.044, 10.55], [2.836, 2.94, 3.197], [3.508, 5.537, 4.806], [2.256, 9.056, 10.166], [4.455, 6.827, 1.961], [1.85, 10.72, 7.567], [7.323, 4.325, 4.196], [4.601, 3.811, 9.644], [5.685, 7.026, 4.756], [8.124, 7.815, 6.395], [5.051, 2.737, 5.169], [8.394, 2.399, 2.531], [4.195, 9.072, 6.542], [0.539, 9.078, 2.302], [10.116, 5.778, 0.93], [4.712, 9.925, 1.138], [6.244, 5.116, 6.905], [4.387, 0.283, 9.159], [9.73, 9.999, 6.853], [9.302, 7.018, 3.82], [8.896, 3.523, 10.454], [5.182, 1.415, 2.466]], "O": [[8.255, 8.175, 4.719], [8.598, 3.154, 4.19], [1.03, 1.783, 0.662], [4.044, 2.113, 9.071], [5.088, 8.276, 7.993], [2.761, 4.071, 7.751], [7.856, 0.686, 2.809], [0.441, 5.749, 7.364], [9.748, 8.226, 7.012], [8.995, 0.096, 5.499], [5.375, 4.76, 8.362], [9.442, 0.025, 8.387], [7.358, 9.263, 7.157], [6.375, 3.829, 5.658], [10.173, 2.03, 2.686], [9.478, 7.103, 10.719], [0.678, 10.246, 6.359], [6.981, 6.018, 4.188], [7.623, 8.99, 2.327], [5.169, 8.283, 1.325], [2.623, 7.386, 9.769], [9.499, 2.357, 7.09], [7.771, 4.884, 0.293], [8.305, 10.555, 0.213], [0.867, 5.662, 0.014], [1.431, 3.716, 2.575], [1.735, 9.726, 3.377], [8.07, 2.298, 0.739], [7.556, 6.294, 7.063], [10.027, 10.187, 1.952], [2.84, 6.54, 1.505], [9.416, 4.543, 9.091], [1.306, 10.03, 9.072], [4.28, 6.706, 3.706], [7.283, 7.987, 9.511], [9.065, 6.224, 2.294], [5.687, 1.443, 4.171], [7.495, 1.867, 8.994], [4.826, 5.972, 6.036], [2.368, 1.437, 4.027], [6.843, 3.617, 2.555], [0.557, 3.717, 5.773], [6.053, 10.445, 9.243], [9.953, 2.161, 9.606], [5.706, 5.734, 1.415], [1.794, 1.709, 7.67], [0.013, 7.925, 3.48], [3.286, 9.979, 5.235], [5.682, 3.341, 0.104], [3.402, 5.025, 10.125], [4.122, 10.629, 2.69], [5.542, 8.67, 5.307], [1.845, 5.982, 5.102], [3.781, 3.853, 4.447], [2.862, 7.897, 6.714], [4.07, 2.619, 2.08], [3.614, 10.434, 7.713], [5.79, 0.586, 0.966], [10.107, 3.944, 1.0], [4.242, 2.1, 6.518], [3.662, 10.118, 10.503], [1.18, 9.098, 0.714], [9.937, 5.942, 5.06]], "Si": [[2.922, 10.709, 3.85], [0.403, 2.847, 1.683], [6.479, 8.97, 8.529], [6.465, 4.326, 1.094], [3.212, 2.53, 7.63], [2.388, 6.093, 0.048], [8.426, 10.274, 1.818], [8.967, 1.587, 8.394], [0.464, 5.332, 5.762]], "Y": [[7.458, 7.275, 0.84], [10.233, 1.953, 4.994], [0.385, 3.611, 8.106], [3.596, 6.313, 8.036], [7.176, 10.153, 4.588], [9.414, 6.609, 8.662], [1.357, 8.405, 5.245], [10.659, 0.158, 10.573]]}}, "run_times": ["melt and quench on the learned potential PET-MAD-S 1.6 (with VASP's single points, to correct its pressure), 6 runs (102 atoms): 3,258 to 7,300 s each on 4 vCPUs (AMD EPYC, Intel Xeon).", "r²SCAN+rVV10 relaxation in VASP, 6 runs (102 atoms): 217 to 448 s each on 16 vCPUs (AMD EPYC, Intel Xeon).", "r²SCAN response to a field in VASP, 4 runs (102 atoms): 599 to 2,600 s each on 16 vCPUs (AMD EPYC, Intel Xeon).", "r²SCAN+rVV10 force constants in VASP, 4 runs (102 atoms): 363 to 792 s each on 16 vCPUs (AMD EPYC, Intel Xeon).", "r²SCAN+rVV10 elastic constants in VASP, 6 runs (102 atoms): 935 to 3,089 s each on 16 vCPUs (AMD EPYC, Intel Xeon).", "HSE06 levels in VASP, 4 runs (102 atoms): 188 to 317 s each on 16 vCPUs (AMD EPYC).", "r²SCAN optical spectrum in VASP, 4 runs (102 atoms): 356 to 811 s each on 16 vCPUs (AMD EPYC, Intel Xeon).", "r²SCAN response to a field in VASP (again, by damped steps, as the Born charges had missed their sum rule) (102 atoms): 2,146 s on 16 vCPUs (AMD EPYC)."]}